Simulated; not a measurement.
{"formula": "CuAl2O4", "space_group": "Fd-3m", "property": "magnetic moments under pressure", "method": {"name": "r²SCAN, from cells of slightly less and more volume with the shape and atoms relaxed, at 0 K", "program": "dft", "known_error": "In our tests of r²SCAN on three strongly magnetic metals, the net moment's fall with pressure was within 12% of the measured one in two of them, but three times too small in YFe₂, and in 29 crystals whose d ln m/d ln V was 1 or more, another meta-GGA found no magnetic order in half, and typically differed by a factor of two in the rest."}, "notes": ["The remaining notes are on the crystal's structure and ground state.", "A real form can lie above another if it is made at high pressure or temperature. DFT can also misrank two forms, as r²SCAN puts rutile above anatase, and hcp Co above bcc.", "Without a U, r²SCAN can turn an insulating oxide or halide with moments into a metal.", "r²SCAN can give a metal moments that are too large, or that the real one lacks, and can choose the wrong order."], "caution": "Some of these results are doubtful; see the notes after them.", "values": {"log_moment_slope_with_log_volume": 0.09, "hydrostatic_bulk_modulus_GPa": 207}, "structure": {"origin_choice": 2, "cell": {"a": 8.081}, "sites": [["Cu", "8a", 0.125, 0.125, 0.125], ["Al", "16d", 0.5, 0.5, 0.5], ["O", "32e", 0.2643, 0.2643, 0.2643]], "relaxed_in": "r²SCAN", "starting_structure": "a calculated one from the Materials Project"}, "ground_state": {"method": "r²SCAN", "program": "dft", "energy_above_hull_meV_per_atom": 74, "magnetic_order": "antiferromagnetic", "kind_of_order_is_decided_in_this_method": false}, "notes_on_the_results": {"notes": ["With 2% less and more volume (steps of 0.02 in ln V), and the shape and atoms relaxed, in the same magnetic order, the pressure changes by +4.32 and −3.97 GPa, which is a bulk modulus of 207 GPa.", "The integral of the spin density's size, which is 0.15 μB per atom, changes by −0.18% when squeezed and by +0.16% when stretched, so d ln m/d ln V is 0.09.", "Its elastic constants didn't settle whether the structure is mechanically stable, and these results are for it with its symmetry kept.", "The remaining notes are on the crystal's structure and ground state.", "Another structure of this formula, one from the Materials Project in space group Cm, lies 8 meV per atom below the crystal.", "The magnetic order is undecided, since the lowest states are too close to rank with confidence.", "A distortion to a lower symmetry strains the crystal by up to 1.9% and shifts atoms by up to 0.05 Å, which is averaged out in the structure that is given."]}, "run_times": {"this_property": ["r²SCAN relaxation in a fixed cell, 5 runs (14 atoms, 9×9×9 k-mesh, spin-polarised): from 28 s (2 steps) to 2.4 min (5 steps) on 16 vCPUs (AMD EPYC), summing to 5.1 min."]}}